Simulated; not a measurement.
{"formula": "CaRh6Sn6", "space_group": "Immm", "property": "orbital make-up of the electronic states", "method": {"name": "r²SCAN, with Löwdin's projections of the states", "program": "our DFT code", "known_error": "In our tests on 61 crystals, our DFT code and VASP agreed within 0.05 eV on a centre and 1 point on a share nine times in ten, but another choice of orbitals often changes a share by 10 to 60% of itself, and typically moves a centre by 0.1 eV, or by 0.3 for an early metal's d and 0.7 for a metal's p."}, "notes": ["Our DFT code projects the states on free atoms' orbitals, made orthogonal by Löwdin's method, and our own script averages over energy, so counts and shares are approximate.", "A shell's centre is the mean energy of the middle 80% of its filled states, over all its element's atoms, and its marks are the means around their 10% and 90% points. Its count includes its share of the bonds, so a formally empty shell has one too.", "Energies are from the Fermi level, and states are counted down to −12 eV, or −17 for Sn 5s and Sn 5p. A shell may have gaps between its marks, so its centre is a mean and needn't be a level. Weight in a distant band can pull a mark far out, and the centre too.", "Densities of states are of both spins, and are converged to about 5%, except beside narrow peaks and in dips. Those at the Fermi level are averaged over about 0.1 eV, so beside a steep edge they take in its tail.", "The rest of the states lies in shells that aren't named, such as most elements' outer s, or in no orbital, as between the atoms. Most metals' empty p shells aren't projected on, so their neighbours' counts and shares take in part of that weight.", "The empty d shell of Ca is projected on for the shares, and not for the counts.", "The d shell of Ca is wide enough to take in part of the neighbours' states, so its weight at the Fermi level can be too high.", "These states are calculated without spin–orbit coupling, which would split Sn 5p."], "structure": {"cell": {"a": 5.649, "b": 8.655, "c": 9.769}, "sites": [["Ca", "2a", 0, 0, 0], ["Rh", "4h", 0, 0.2485, 0.5], ["Rh", "8k", 0.25, 0.25, 0.25], ["Sn", "4g", 0, 0.3368, 0], ["Sn", "4i", 0, 0, 0.3346], ["Sn", "4j", 0.5, 0, 0.1679]], "relaxed_in": "r²SCAN", "starting_structure": "a calculated one from the Alexandria database"}, "values": {"filled_shells": {"Rh 4d": {"electrons_per_atom": 8.4, "centre_eV": -2.53, "lower_mark_eV": -4.7, "upper_mark_eV": -0.9}, "Sn 5s": {"electrons_per_atom": 1.4, "centre_eV": -7.86, "lower_mark_eV": -10.1, "upper_mark_eV": -3.1}, "Sn 5p": {"electrons_per_atom": 2.6, "centre_eV": -3.56, "lower_mark_eV": -7.0, "upper_mark_eV": -0.9}}, "states_at_the_fermi_level_per_eV_per_atom": 0.28, "mean_states_per_eV_per_atom_in_ranges_from_the_fermi_level": {"−1.5 to 0 eV": 0.89, "−0.3 to 0 eV": 0.31, "0 to 0.3 eV": 0.27, "0 to 1.5 eV": 0.4}, "shares_at_the_fermi_level_percent": {"Rh 4d": 49, "Sn 5p": 38, "Ca 3d": 4, "Sn 5s": 3, "the rest": 5}, "states_at_the_fermi_level_per_eV_per_atom_of_its_element": {"Ca 3d": 0.16, "Rh 4d": 0.3, "Sn 5s": 0.019, "Sn 5p": 0.23}}, "ground_state": {"method": "r²SCAN", "program": "our DFT code", "energy_above_hull_meV_per_atom": 4, "magnetic_order": "none"}, "notes_on_the_results": {"notes": ["Within 1.5 eV of the Fermi level the density of states, per eV and atom and averaged over about 0.1 eV, is highest (1.69) at −1.25 eV. It stays above half of that from −1.98 to −0.63 eV, which reaches beyond those 1.5 eV. Within 1.5 eV of the Fermi level it is lowest (0.21) at +0.35 eV."]}, "run_times": {"this_property": ["Our DFT code, r²SCAN single point with density of states, 2 runs (13 atoms, 7×7×7 k-mesh, 14×14×14 k-mesh for the density of states): 2.0 to 2.6 min each on 16 vCPUs (Intel Xeon).", "Of these, the runs added for the analysis of the shells (methods run: r²SCAN) used 32 vCPU-minutes.", "Of these, the runs added for the analysis of the Fermi level (methods run: r²SCAN) used 42 vCPU-minutes.", "A calculation may also rest on runs that weren't added for it."]}}